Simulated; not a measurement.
{"formula": "PdAgZn6", "space_group": "P-6m2", "property": "electric field gradients and quadrupole couplings", "method": {"name": "r²SCAN", "program": "dft", "known_error": "In our tests on 74 crystals, 83 quadrupole couplings of various elements lay typically 10% from the measured ones, and within 25% four times in five, though small ones can be far off."}, "notes": ["The gradients are for atoms at rest. Vzz is the tensor's principal value of largest size. A coupling is the size of eQVzz/h, for the isotope's tabulated quadrupole moment Q (Stone, IAEA, INDC(NDS)-0833, 2021). A site's number counts its element's sites in the structure's order."], "caution": "Some of these results are doubtful; see the notes after them.", "structure": {"cell": {"a": 5.476, "c": 4.406}, "sites": [["Pd", "1a", 0, 0, 0], ["Ag", "1d", "1/3", "2/3", 0.5], ["Zn", "3j", 0.5026, 0.4974, 0], ["Zn", "3k", 0.8344, 0.1656, 0.5]], "relaxed_in": "r²SCAN", "starting_structure": "a calculated one from the Alexandria database"}, "values": {"sites": {"Pd": {"Vzz_1e21_V_per_m2": null}, "Ag": {"Vzz_1e21_V_per_m2": null}, "Zn1": {"Vzz_1e21_V_per_m2": -2.03, "asymmetry": 0.2, "Vzz_axis": "at right angles to c (towards a neighbouring Pd)", "isotope": "67Zn", "quadrupole_coupling_size_MHz": 5.99, "highest_NQR_line_MHz": 1.78}, "Zn2": {"Vzz_1e21_V_per_m2": -1.01, "asymmetry": 0.52, "Vzz_axis": "along c", "isotope": "67Zn", "quadrupole_coupling_size_MHz": 2.98, "highest_NQR_line_MHz": 0.854}}}, "ground_state": {"method": "r²SCAN", "program": "dft", "energy_above_hull_meV_per_atom": 31, "magnetic_order": "none"}, "notes_on_the_results": {"notes": ["In 10²¹ V/m², Vzz comes out as +0.22 (asymmetry 0.01) at Pd and +0.28 (asymmetry 0.24) at Ag. That isn't given as a value, since it changes much with the k-points.", "At Zn2, a coarser mesh of k-points changes the gradient by 6%.", "The remaining notes are on the crystal's structure and ground state.", "The crystal's relaxation began in space group Amm2 with 8 atoms in the primitive cell, and ended within 0.03 Å of the higher symmetry of space group P-6m2."]}, "run_times": {"this_property": ["r²SCAN single point with electric field gradients, 2 runs (8 atoms): 22 s (1,728 k-points) and 43 s (3,744 k-points) on 16 vCPUs (AMD EPYC)."]}}